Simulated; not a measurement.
{"material": "amorphous Si₆₅H₂₂N₇C₆ at 2.010 g/cm³", "nominal_atomic_percent": {"C": 6.0, "H": 22.0, "N": 7.0, "Si": 65.0}, "how_its_cells_were_made": "Learned potentials (NEPs) cooled 6 melts of about 117 atoms (starting temperature 2300 to 2600 K) at 5 to 20 K/ps, at the stated density. Of several coolings of each, the amorphous one of lowest energy was annealed by the learned potential PET-MAD. The amorphous ones were 5 from NEP89 and 1 from the NEP fitted to PBEsol. VASP, in r²SCAN+rVV10 without spin, then relaxed each glass's atoms at 0 K. Springs hindered gas molecules from forming while it was hot. The density is an input. So fast a quench leaves far more dangling bonds than a real film has, and the composition may really crystallise or unmix.", "caution": "Some of these results are doubtful; see the notes after them.", "remarks": ["Some of these results are doubtful; see the notes after them."], "cell": "Number 3 of 6. One cell's values scatter about the glass's.", "atoms_in_the_cell": {"C": 7, "H": 26, "N": 8, "Si": 76}, "structure": {"method": "A learned potential's quench, last relaxed in r²SCAN+rVV10 by our DFT code.", "cubic_cell_side_angstrom": 12.487, "positions_angstrom": {"C": [[6.92, 12.29, 5.67], [8.65, 0.81, 2.66], [9.42, 10.58, 0.55], [1.73, 9.48, 8.73], [10.42, 11.22, 6.96], [7.94, 1.52, 8.41], [10.5, 10.05, 7.98]], "H": [[9.81, 10.27, 8.81], [9.46, 9.65, 12.48], [8.89, 4.22, 8.7], [9.01, 1.65, 8.55], [9.72, 11.4, 12.39], [6.34, 4.58, 9.1], [6.57, 11.79, 4.77], [8.27, 12.3, 2.86], [9.42, 10.53, 4.3], [9.55, 11.08, 6.31], [10.09, 10.52, 1.41], [7.69, 0.46, 8.41], [8.66, 1.69, 11.38], [9.01, 0.86, 1.63], [9.47, 1.03, 3.34], [7.41, 2.02, 9.22], [6.16, 0.52, 6.0], [7.85, 0.32, 5.47], [7.65, 1.96, 7.45], [7.07, 11.54, 6.46], [6.86, 0.72, 0.02], [10.16, 7.66, 10.69], [10.25, 12.18, 7.46], [8.39, 10.75, 0.9], [7.11, 3.87, 11.94], [7.85, 1.54, 2.8]], "N": [[2.84, 6.95, 7.31], [0.13, 7.42, 7.77], [9.5, 8.11, 3.34], [0.52, 9.95, 6.33], [8.34, 8.75, 5.94], [10.95, 8.21, 5.77], [9.72, 7.24, 8.1], [1.09, 7.34, 5.22]], "Si": [[4.25, 4.17, 0.99], [4.4, 0.63, 3.03], [3.47, 9.91, 5.17], [11.25, 6.36, 7.94], [12.34, 10.03, 9.27], [7.03, 5.49, 2.39], [10.92, 4.53, 6.4], [2.57, 0.07, 6.93], [2.41, 6.31, 5.73], [3.38, 6.25, 1.68], [5.34, 11.22, 1.91], [3.15, 2.99, 11.79], [0.51, 4.52, 3.01], [12.2, 2.88, 1.66], [5.63, 4.81, 4.14], [6.82, 7.74, 1.55], [9.11, 7.12, 9.76], [0.22, 12.47, 9.54], [6.54, 9.5, 3.04], [7.09, 8.34, 10.21], [0.71, 7.92, 3.59], [1.89, 9.89, 3.39], [12.09, 11.41, 6.04], [2.09, 10.26, 7.05], [2.51, 9.37, 11.99], [6.34, 4.9, 0.23], [0.18, 3.0, 6.85], [2.19, 3.07, 3.89], [10.33, 6.06, 0.42], [3.1, 10.5, 1.48], [0.68, 11.82, 3.97], [0.1, 9.45, 11.75], [0.4, 0.71, 7.28], [2.54, 0.07, 10.06], [9.78, 8.58, 6.99], [4.07, 6.54, 3.97], [3.7, 7.36, 12.12], [0.98, 1.27, 2.77], [11.91, 1.89, 10.7], [5.58, 4.72, 7.82], [2.98, 10.28, 9.89], [6.75, 10.71, 10.48], [4.43, 3.02, 3.06], [9.0, 7.18, 1.97], [2.68, 6.24, 10.24], [11.58, 5.07, 9.74], [6.99, 5.39, 6.01], [11.13, 5.28, 4.23], [5.21, 8.48, 4.65], [10.95, 7.6, 4.15], [0.6, 5.42, 11.4], [3.9, 3.06, 7.75], [1.11, 6.46, 1.91], [6.03, 7.14, 11.92], [3.72, 0.75, 11.93], [9.32, 4.7, 10.05], [8.58, 9.31, 4.26], [0.09, 8.29, 6.28], [12.36, 7.26, 0.12], [4.17, 0.65, 8.44], [5.87, 12.11, 12.25], [9.7, 2.76, 11.38], [5.08, 10.68, 8.9], [2.69, 0.32, 1.46], [2.7, 3.86, 9.64], [8.88, 4.03, 5.33], [2.25, 3.84, 6.1], [9.2, 4.61, 2.95], [4.26, 6.65, 8.3], [6.85, 7.84, 6.26], [3.03, 12.2, 4.71], [0.83, 3.13, 12.17], [10.15, 3.73, 0.99], [0.42, 3.31, 9.12], [5.78, 8.46, 8.26], [1.69, 7.6, 8.52]]}}, "density": {"method": "It's an input.", "g_per_cm3": 2.01}, "pressure": {"method": "The static pressure at that density, in r²SCAN+rVV10 by our DFT code.", "known_error": "It was within 1.5 GPa of VASP's in 19 films. It depends on the quench, and isn't a prediction of a deposited film's stress.", "gpa": -0.3}, "thermal_conductivity": {"method": "Calculated by the harmonic theory of Allen and Feldman, in r²SCAN+rVV10 without spin, by our plane-wave PAW DFT code. That relaxed the cell's atoms again at its volume, to 0.003 eV/Å, and found its force constants by perturbation theory, at 500 eV and the k-point (¼, ¼, ¼). They were interpolated to 4×4×4 wavevectors. The long-ranged forces of the Born charges are left out in this cell, where the filled and empty levels at that k-point, which may be a defect's, lie within 0.5 eV, and the levels there are smeared by 0.05 eV. A mode's diffusivity sums its couplings to the others by the heat flux, and we gave that sum's delta function a Gaussian's standard deviation of 1.1 meV, which is four spacings of the lower half of the modes. The modes have Bose–Einstein statistics, and the structure is frozen at every temperature. Anharmonicity, the long free paths of sound waves, any electrons' heat and a film's interfaces are left out.", "known_error": "It failed its check, and can read far too low. For 17 films of silicon nitride, silicon and carbon at room temperature, it gave a median 0.7 of the measured value, and 0.4 to 1.0 for eight in ten. It told them apart no better than one constant does. Hydrogenated silicon came out at a third of the measured value, and a bulk diamond-like carbon at under a tenth. Three carbon films read 0.8 to 1.5 at room temperature, and 0.4 to 0.9 at 100 K.", "at_300_k_w_per_m_k": 0.518, "along_x_y_and_z_at_300_k_w_per_m_k": [0.478, 0.496, 0.581], "by_temperature_w_per_m_k": {"100 K": 0.313, "150 K": 0.409, "200 K": 0.464, "250 K": 0.498, "300 K": 0.518, "400 K": 0.542, "500 K": 0.554, "600 K": 0.561}}, "notes_on_the_results": {"caution": ["Some or all of this glass's cells have partly unmixed, into domains about as wide as a cell. So the values can depend on the cell's size, and needn't be a uniform glass's."], "remarks": ["The cells together hold free molecules, which a real film might lose: 9 CH4."]}, "run_times": ["r²SCAN+rVV10 relaxation, perturbation theory and Allen–Feldman sums in our DFT code (117 atoms): 1,756 s on 16 vCPUs (AMD EPYC)."]}